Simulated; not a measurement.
{"material": "amorphous Ge₅Te₆₂Se₃₃", "nominal_atomic_percent": {"Ge": 5.0, "Se": 33.0, "Te": 62.0}, "how_its_cells_were_made": "A learned potential (a NEP) cooled 6 melts of about 100 atoms (starting temperature 1200 K) at 0.7 K/ps, under 0.3 GPa, and another, PET-MAD, annealed them. VASP, in r²SCAN+rVV10 without spin, then relaxed each glass's atoms and volume at 0 K. The melts were cooled under a load, which was chosen to bring six trial glasses near their measured densities. So fast a quench leaves more disorder than a real glass has, and the composition may really crystallise or unmix.", "cell": "Number 1 of 6. One cell's values scatter about the glass's.", "atoms_in_the_cell": {"Ge": 5, "Se": 33, "Te": 62}, "structure": {"method": "A learned potential's quench, last relaxed in r²SCAN+rVV10 by our DFT code.", "cubic_cell_side_angstrom": 14.993, "positions_angstrom": {"Ge": [[11.47, 14.9, 0.27], [6.59, 3.74, 4.12], [12.84, 11.57, 14.49], [6.55, 7.3, 2.85], [10.59, 13.58, 12.29]], "Se": [[13.37, 1.26, 11.07], [1.58, 0.24, 2.24], [0.2, 4.41, 0.71], [11.58, 5.19, 7.02], [2.53, 7.22, 0.4], [11.04, 12.54, 0.79], [9.79, 9.37, 2.71], [2.87, 8.4, 11.64], [8.91, 3.5, 4.53], [2.11, 4.46, 10.19], [7.49, 12.48, 11.28], [5.35, 14.7, 9.23], [14.9, 10.33, 10.67], [6.22, 5.01, 2.05], [12.41, 9.4, 13.59], [10.68, 1.23, 2.1], [4.4, 7.9, 3.69], [3.48, 8.91, 1.76], [14.67, 11.75, 0.87], [7.39, 3.61, 10.26], [7.96, 12.99, 7.82], [7.45, 13.54, 0.02], [12.7, 12.55, 12.3], [3.59, 3.29, 11.62], [5.59, 4.94, 5.92], [10.22, 0.64, 13.37], [6.91, 8.46, 0.82], [6.4, 10.89, 4.86], [2.67, 1.79, 7.14], [7.35, 6.24, 6.76], [10.39, 13.82, 9.97], [1.86, 7.66, 5.79], [13.77, 0.3, 0.01]], "Te": [[6.97, 8.53, 11.72], [8.76, 4.46, 0.98], [5.23, 11.26, 11.45], [11.65, 3.67, 0.45], [6.82, 12.17, 2.42], [1.62, 12.3, 10.54], [9.01, 6.66, 12.46], [12.1, 8.61, 3.85], [0.54, 8.82, 12.65], [8.15, 1.69, 1.16], [3.61, 4.97, 13.61], [9.45, 7.91, 0.47], [9.71, 11.71, 6.64], [12.27, 5.73, 13.51], [14.1, 4.83, 4.42], [9.96, 13.23, 4.26], [12.62, 7.62, 0.61], [3.79, 10.72, 7.9], [0.8, 0.54, 4.55], [11.27, 7.65, 7.42], [14.04, 10.59, 6.83], [5.48, 8.53, 7.07], [13.5, 5.01, 9.36], [8.53, 1.75, 6.36], [2.11, 8.22, 9.15], [11.31, 2.66, 9.66], [6.16, 1.1, 12.77], [2.0, 13.2, 5.76], [8.69, 11.94, 13.5], [0.6, 14.11, 12.36], [0.02, 5.06, 11.75], [12.91, 11.36, 4.35], [5.26, 1.53, 0.37], [11.84, 5.36, 2.82], [4.38, 6.69, 8.88], [2.48, 3.14, 0.4], [4.84, 10.6, 14.08], [9.31, 4.55, 8.68], [8.11, 9.12, 9.28], [5.61, 12.58, 6.51], [2.47, 11.79, 3.5], [14.4, 14.38, 8.28], [4.82, 1.86, 3.9], [7.69, 14.78, 4.52], [4.28, 13.53, 2.32], [0.85, 6.17, 2.45], [12.22, 7.78, 10.03], [10.56, 10.18, 10.01], [7.88, 4.18, 12.8], [1.96, 5.12, 6.08], [0.82, 1.68, 8.99], [2.03, 11.23, 14.46], [8.51, 7.7, 4.57], [14.16, 7.89, 6.23], [4.12, 14.56, 11.62], [13.01, 14.58, 4.37], [2.89, 4.1, 3.51], [13.95, 2.37, 13.25], [8.95, 1.02, 10.05], [2.62, 14.03, 14.32], [4.87, 2.04, 8.41], [12.36, 0.64, 6.87]]}}, "density": {"method": "The volume that VASP's r²SCAN+rVV10 gave after the learned potential's quench.", "known_error": "It was about 4% under the measured density in 32 chalcogenide glasses and films.", "g_per_cm3": 5.36}, "thermal_conductivity": {"method": "Calculated by the harmonic theory of Allen and Feldman, in r²SCAN+rVV10 without spin, by our plane-wave PAW DFT code. That relaxed the cell's atoms again at its volume, to 0.003 eV/Å, and found its force constants by perturbation theory, at 300 eV and Γ. They were interpolated to 4×4×4 wavevectors. The long-ranged forces of the Born charges are left out in this cell, where the filled and empty levels at that k-point, which may be a defect's, lie within 0.5 eV, and the levels there are smeared by 0.05 eV. A mode's diffusivity sums its couplings to the others by the heat flux, and we gave that sum's delta function a Gaussian's standard deviation of 0.28 meV, which is four spacings of the lower half of the modes. The modes have Bose–Einstein statistics, and the structure is frozen at every temperature. Anharmonicity, the long free paths of sound waves, any electrons' heat and a film's interfaces are left out.", "known_error": "It usually reads low, and it failed its check on changes. For about 35 chalcogenide glasses and films at room temperature, it gave a median of about 0.75 of the measured value, and 0.6 to 1.15 for eight in ten. Most bulk selenides read about 0.7, as did Ge₂Sb₂Te₅, the best-measured film, while one laboratory's films and two Te-rich glasses mostly read high. It followed the changes among bulk Ge–Ga–Se glasses, but among like tellurides it did worse than assuming none. Other temperatures are unchecked, and many such glasses soften or crystallise below 600 K.", "cautions": ["Some of these results are doubtful; see the notes after them."], "at_300_k_w_per_m_k": 0.139, "along_x_y_and_z_at_300_k_w_per_m_k": [0.157, 0.132, 0.128], "by_temperature_w_per_m_k": {"100 K": 0.131, "150 K": 0.136, "200 K": 0.138, "250 K": 0.138, "300 K": 0.139, "400 K": 0.139, "500 K": 0.14, "600 K": 0.14}, "notes_on_the_results": {"cautions": ["In this cell, some interpolated modes away from Γ are imaginary, and are left out."]}}, "run_times": ["r²SCAN+rVV10 relaxation, perturbation theory and Allen–Feldman sums in our DFT code (100 atoms): 3,113 s on 16 vCPUs (AMD EPYC)."]}